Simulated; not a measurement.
{"formula": "K2MgPaS4", "space_group": "P2/m", "property": "magnetic ground state among collinear orders", "method": {"name": "r²SCAN+rVV10", "program": "dft", "known_error": "On compounds of Ce, Yb and the actinides in our tests, it told rightly whether a magnet has a net moment or is an antiferromagnet in 29 of 41, and gave moments to 30 of 43 that have no magnetic order. Its competing phases and elements may have used any of our builds. Put on one zero, their energies agreed within 0.13 meV per atom in nine of ten, but about one magnetic run in fifty ended in another state."}, "notes": ["The moments are spins alone, and a site's is that within a sphere whose radius is about 0.4 of its atom's shortest bond.", "A partly filled 5f shell has several states in r²SCAN, and a calculation can end in one that is up to 0.1 eV per atom above the lowest, with another gap and another ranking of the magnetic orders.", "The moments on protactinium are the spins alone, without the orbital moment, which opposes the spin and is usually as large or larger. The real moments on protactinium, and their order, may be quite different, or they may vanish.", "r²SCAN puts the filled 5f levels of protactinium too high and the empty ones too low, so the real gap may be much wider than r²SCAN's."], "caution": "Some of these results are doubtful; see the notes after them.", "structure": {"cell": {"a": 6.78, "b": 4.045, "c": 7.636, "beta": 107.88}, "sites": [["K", "1a", 0, 0, 0], ["K", "1e", 0.5, 0.5, 0], ["Mg", "1f", 0, 0.5, 0.5], ["Pa", "1g", 0.5, 0, 0.5], ["S", "2m", 0.2287, 0, 0.6962], ["S", "2n", 0.2602, 0.5, 0.2944]], "relaxed_in": "r²SCAN+rVV10", "starting_structure": "a calculated one from the Alexandria database"}, "values": {"magnetic_order": "ferromagnetic", "kind_of_order_is_decided_in_this_method": false, "net_moment_μB_per_formula_unit": 1.0, "magnetisation_T": 0.058, "site_moments_μB": {"Pa": 0.92}, "list_of_orders": [{"order": "spins opposed in all of the Pa–Pa pairs at 4.05 Å, none at 6.78 Å and none at 7.64 Å", "energy_meV_per_magnetic_atom": -0.3}, {"order": "parallel spins", "energy_meV_per_magnetic_atom": 0}, {"order": "spins opposed in none of the Pa–Pa pairs at 4.05 Å, none at 6.78 Å and all at 7.64 Å", "energy_meV_per_magnetic_atom": 0.0}, {"order": "spins opposed in all of the Pa–Pa pairs at 4.05 Å, none at 6.78 Å and all at 7.64 Å", "energy_meV_per_magnetic_atom": 0.0}]}, "ground_state": {"method": "r²SCAN+rVV10", "program": "dft", "energy_above_hull_meV_per_atom": null}, "notes_on_the_results": {"notes": ["By their coarse meshes of k-points, the list's energies can be several meV off.", "The lowest orders that were compared lie within 1 meV per magnetic atom of each other, so in this method the crystal would order only below about 10 K, if at all, unless other pairs of spins couple more strongly.", "The magnetic order is undecided, since the lowest states are too close to rank with confidence. One of them has opposed spins and no net moment, and the values are for another.", "This is the lowest state found from nine collinear starts. The list's distances and energies, per Pa, are from rougher runs with fewer k-points, on the structure relaxed from parallel spins. With the full k-points, and relaxed only where that promised a gain, the best other state lies within 0.1 meV per Pa of it. The gap depends on the order: in r²SCAN+rVV10 and on the same k-points, another state, with opposed spins and no net moment, has a gap that is 0.21 eV wider. The list leaves out further states, from +0.5 up.", "The f electrons can settle in several states here, and a plain start needn't reach the lowest. So after a first relaxation and search of the magnetic orders, the DFT code searched for it, on coarse settings and with no symmetry imposed. The r²SCAN+rVV10 structure and order were then found again, starting from that search's orbitals. A lower state may still exist, as in a larger cell. The starts and orders that this record tells of are the second search's. Each search of the orbitals was also tried with a negligible U, of 10⁻⁶ eV, which can change where it ends. The crystal isn't compared with competing phases, since their orbitals weren't searched in that way. The ground state wasn't run with spin–orbit coupling, since such a run can't be started from chosen orbitals here."]}}